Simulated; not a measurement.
{"formula": "Ba2MgPt4Sb3", "space_group": "P-4m2", "property": "electric field gradients and quadrupole couplings", "method": {"name": "r²SCAN", "program": "dft", "known_error": "These runs use's own PAW data, which differ from the ground state's."}, "notes": ["The gradients are for atoms at rest. Vzz is the tensor's principal value of largest size. A coupling is the size of eQVzz/h, for the isotope's tabulated quadrupole moment Q (Stone, IAEA, INDC(NDS)-0833, 2021). A site's number counts its element's sites in the structure's order.", "Spin–orbit coupling is left out, which can move the gradients at and beside Pt and Sb. In our tests it moved some heavy elements' by next to nothing, and Bi's in Bi₂Se₃ by over half."], "caution": "Some of these results are doubtful; see the notes after them.", "values": {"sites": {"Ba": {"Vzz_1e21_V_per_m2": -1.87, "asymmetry": 0.27, "isotope": "137Ba", "quadrupole_coupling_size_MHz": 10.7, "highest_NQR_line_MHz": 5.39}, "Mg": {"Vzz_1e21_V_per_m2": 1.3, "asymmetry": 0.0, "isotope": "25Mg", "quadrupole_coupling_size_MHz": 6.24, "highest_NQR_line_MHz": 1.87}, "Pt1": {"Vzz_1e21_V_per_m2": 4.0, "asymmetry": 0.0, "Vzz_axis": "along c"}, "Pt2": {"Vzz_1e21_V_per_m2": 1.63, "asymmetry": 0.0, "Vzz_axis": "along c"}, "Pt3": {"Vzz_1e21_V_per_m2": 27.6, "asymmetry": 0.32, "Vzz_axis": "at right angles to c"}, "Sb1": {"Vzz_1e21_V_per_m2": -4.75, "asymmetry": 0.0, "isotope": "121Sb", "quadrupole_coupling_size_MHz": 62.3, "highest_NQR_line_MHz": 18.7}, "Sb2": {"Vzz_1e21_V_per_m2": -2.38, "asymmetry": 0.69, "isotope": "121Sb", "quadrupole_coupling_size_MHz": 31.3, "highest_NQR_line_MHz": 8.7}}}, "structure": {"cell": {"a": 4.71, "c": 10.722}, "sites": [["Ba", "2g", 0, 0.5, 0.2547], ["Mg", "1a", 0, 0, 0], ["Pt", "1c", 0.5, 0.5, 0.5], ["Pt", "1d", 0, 0, 0.5], ["Pt", "2g", 0, 0.5, 0.877], ["Sb", "1b", 0.5, 0.5, 0], ["Sb", "2g", 0, 0.5, 0.6244]], "relaxed_in": "r²SCAN", "starting_structure": "a calculated one from the Alexandria database"}, "ground_state": {"method": "r²SCAN", "program": "dft", "energy_above_hull_meV_per_atom": 37, "magnetic_order": "none"}, "notes_on_the_results": {"notes": ["By Löwdin's projections in the DFT code, Pt1's d orbitals hold 9.14 electrons, and dxy + dx²−y² − (dxz + dyz)/2 − dz² is 0.00, with z along the axis of Vzz; Pt2's d orbitals hold 9.14 electrons, and dxy + dx²−y² − (dxz + dyz)/2 − dz² is +0.01, with z along the axis of Vzz; Pt3's d orbitals hold 9.24 electrons, and dxy + dx²−y² − (dxz + dyz)/2 − dz² is −0.08, with z along the axis of Vzz. These counts move charge from anions to cations, so they compare only between sites with like neighbours, and to about 0.03 electron. A positive imbalance makes Vzz more positive, but uneven p orbitals, which aren't counted, often outweigh it.", "The gradient at Pt1, Pt2 and Pt3 is what is left of large parts that cancel.", "At Ba, Mg, Sb1 and Sb2, a coarser mesh of k-points may change the gradient by up to a quarter, or by 0.04 × 10²¹ V/m² where it is small.", "We haven't compared a gradient at Pt1, Pt2 and Pt3 with measurement, so the known error doesn't cover it."]}, "run_times": {"this_property": ["r²SCAN single point with electric field gradients (10 atoms, 1,620 k-points): 1.9 min on 4 vCPUs (Intel Xeon).", "r²SCAN single point with electric field gradients on a coarser k-mesh as a check (10 atoms, 768 k-points): 3.0 min on 4 vCPUs (Intel Xeon).", "r²SCAN single point (10 atoms, 384 k-points): 43 s on 4 vCPUs (AMD EPYC).", "Together these used 23 vCPU-minutes."]}}